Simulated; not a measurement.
{"formula": "RbCeBr3", "space_group": "Pnma", "property": "relaxed structure and formation energy", "method": {"name": "r²SCAN+U (U = 1 eV on Ce)", "program": "dft", "known_error": "On oxides and halides of Ce and uranium in our tests, it missed measured formation enthalpies by 0.04 eV per atom on average."}, "notes": ["A learned potential took the relaxation's first steps, and DFT finished it. No distortion of lower symmetry was looked for, except any that an order of spins or orbitals brings, so the crystal may be unstable against one.", "The hull is built from a list of measured and predicted phases of these elements, in the same method. Most of those were relaxed by a learned potential and then loosely by DFT, which in a few left the potential's cell as it was.", "The energies of the metals with a U, and of O₂, F₂ and Cl₂, each have a shift that is fitted to measured formation enthalpies.", "A label such as Br1 counts that element's sites, in the structure's order.", "The formation energy is relative to bcc Rb, Ce's fitted energy and solid Br₂.", "Our list of phases has no other structure of this formula, so none was compared.", "The electrons with a U may settle in several states, and this is the lowest that a search found in this cell. The moment on Ce is the spin alone, without the orbital moment, which opposes the spin and is usually larger.", "In our tests on UO₂, CeO₂ and CeF₃, the gap in r²SCAN+U was about 1 to 3 eV too narrow (against the measured gaps in Chen and Kaltsoyannis, J. Phys. Chem. C 126, 11426, 2022; Lukens et al., Chemical Science, 2023; and Itoh et al., Journal of Luminescence, 2009).", "r²SCAN+U can choose the wrong magnetic order, or give one to a crystal that really has none."], "caution": "Some of these results are doubtful; see the notes after them.", "structure": {"cell": {"a": 9.731, "b": 4.212, "c": 16.911}, "sites": [["Rb", "4c", 0.0724, 0.25, 0.1761], ["Ce", "4c", 0.3626, 0.25, 0.9527], ["Br", "4c", 0.2179, 0.25, 0.7978], ["Br", "4c", 0.3391, 0.25, 0.51], ["Br", "4c", 0.4519, 0.25, 0.1271]], "relaxed_in": "r²SCAN+U (U = 1 eV on Ce)", "before_relaxation": {"source": "a calculated one from the Alexandria database", "space_group": "Pnma", "cell": {"a": 9.795, "b": 4.259, "c": 16.989}, "sites": [["Rb", "4c", 0.0677, 0.25, 0.1753], ["Ce", "4c", 0.3665, 0.25, 0.9524], ["Br", "4c", 0.222, 0.25, 0.7974], ["Br", "4c", 0.3343, 0.25, 0.5076], ["Br", "4c", 0.4533, 0.25, 0.1236]]}}, "values": {"formation_energy_eV_per_atom": -2.039, "energy_above_hull_meV_per_atom": 10, "band_gap_eV": 0.52, "gap_is_direct": true, "least_direct_gap_eV": 0.52, "density_g_per_cm3": 4.46, "volume_Å3_per_atom": 34.66, "magnetic_order": "ferromagnetic", "kind_of_order_is_decided_in_this_method": false, "net_moment_μB_per_formula_unit": 2.0, "dimensions_of_bonding": 3, "is_polar": false, "nearest_neighbours_Å": {"Ce–Br": 2.97, "Rb–Br": 3.53}, "neighbours": {"Rb": "9 Br at 3.53 to 3.88 Å", "Ce": "6 Br at 2.97 to 3.09 Å and 2 Ce at 3.76 Å [CeBr₆ octahedron, angles 83 to 105°]", "Br1": "1 Ce at 2.97 Å and 4 Rb (2 at 3.55 and 2 at 3.58 Å)", "Br2": "2 Ce at 3.04 Å (88° apart) and 3 Rb (2 at 3.61 and 1 at 3.88 Å)", "Br3": "3 Ce (1 at 3.08 and 2 at 3.09 Å) and 2 Rb at 3.53 and 3.78 Å"}, "lowest_mixture_of_other_formulas": [{"formula": "Rb2CeBr5", "space_group": "Pnma", "share_of_atoms": 0.8, "formation_energy_eV_per_atom": -2.176, "structure_is_from": "the Materials Project"}, {"formula": "CeBr2", "space_group": "P6_3/mmc", "share_of_atoms": 0.15, "formation_energy_eV_per_atom": -2.057, "structure_is_by_analogy": true}, {"formula": "Ce", "share_of_atoms": 0.05}], "energy_above_that_mixture_meV_per_atom": 10}, "notes_on_the_results": {"notes": ["Through its 6 Br, Ce shares edges with 4 Ce. That count leaves out Rb.", "The lowest calculated mixture of competing phases rests on the fitted energy of Ce, with which that metal's compounds are usually off by 0.1 eV for each of its atoms, and seldom by over 0.3. Alloys and other metal-rich compounds of Ce are left out in r²SCAN+U, and one of them might lower the mixture.", "The magnetic order is undecided, since the lowest states are too close to rank with confidence.", "The gap depends on the order: in r²SCAN+U and on the same k-points, another state, with opposed spins and no net moment, has a gap that is 0.06 eV wider.", "Occupations of the f shells' natural orbitals, out of 1 for each spin, with U = 1 eV on Ce: Ce, majority 0.99, 0.09, 0.07, 0.02, 0.01 × 2, 0.00 and minority 0.01 × 3, 0.00 × 4.", "The band gap is direct, at Γ. Both edges of the gap belong to the majority spin."]}, "run_times": {"relaxation_and_ground_state": ["The learned potential PET-MAD, first guess at the structure, which DFT may not use (20 atoms): 14 s on 4 vCPUs (AMD EPYC).", "r²SCAN+U single point, 5 runs (20 atoms): from 67 s (8 k-points, spin-polarised, light settings) to 3.3 min (16 k-points, spin-polarised) on 4 vCPUs (Intel Xeon), summing to 9.6 min.", "r²SCAN+U single point, 15 runs (spin-polarised): from 52 s (20 atoms, 36 k-points, light settings) to 21 min (40 atoms, 16 k-points, light settings) on 16 vCPUs (Intel Xeon), summing to 61 min.", "r²SCAN+U single point (80 atoms, 8 k-points, spin-polarised, light settings): 12 min on 32 vCPUs (Intel Xeon).", "r²SCAN+U search for the lowest filling of the orbitals, 2 runs (20 atoms, 6 k-points, spin-polarised, light settings): 56 s to 27 min each on 4 vCPUs (Intel Xeon).", "r²SCAN+U relaxation (20 atoms, 36 k-points, spin-polarised, 6 steps): 7.6 min on 16 vCPUs (Intel Xeon).", "r²SCAN+U single point with band energies, 2 runs (20 atoms, 72 k-points, spin-polarised): 3.2 min (bands at 60 k-points) and 4.5 min (bands at 4 k-points) on 16 vCPUs (Intel Xeon).", "Together these used 29 vCPU-hours."]}}